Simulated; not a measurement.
{"formula": "GaSb", "space_group": "P6_3mc", "property": "point defect", "of": {"defect": "Ga vacancy"}, "method": {"name": "HSE06 supercell at one k-point, with the atoms held where r²SCAN+rVV10 left them after a search in PBEsol, and corrected for its size", "program": "VASP 6.6.1, with our DFT code for the band gap and the permittivities, and pydefect 0.10.1 for the correction"}, "notes": ["The remaining notes are on the crystal's structure and ground state.", "The ground state's two gaps alone don't show whether spin–orbit coupling has inverted the bands.", "With spin–orbit coupling a gap in r²SCAN+rVV10 is usually too narrow, unless the bands are inverted, so it needn't be nearer the real one than the gap without."], "caution": "Some of these results are doubtful; see the notes after them.", "values": {"host_band_gap_eV": 0.74, "stable_charges": [0, -1, -2, -3], "transition_levels": [{"charges": "0/-1", "above_valence_band_eV": null, "below_conduction_band_eV": null}, {"charges": "-1/-2", "above_valence_band_eV": null, "below_conduction_band_eV": null}, {"charges": "-2/-3", "above_valence_band_eV": null, "below_conduction_band_eV": null}]}, "structure": {"cell": {"a": 4.301, "c": 7.094}, "sites": [["Ga", "2b", "1/3", "2/3", 0], ["Sb", "2b", "1/3", "2/3", 0.3737]], "relaxed_in": "r²SCAN+rVV10", "starting_structure": "a calculated one from the Materials Project"}, "ground_state": {"method": "r²SCAN+rVV10", "program": "our DFT code", "energy_above_hull_meV_per_atom": 12, "magnetic_order": "none"}, "notes_on_the_results": {"notes": ["Charges from +1 to −3 were calculated, in a supercell of 48 atoms whose images lie 11.2 Å apart. There, at one mean-value k-point, away from Γ, VASP relaxed 26 defect structures with PBEsol, and then, with r²SCAN+rVV10, the best at each charge that the defect held. A relaxation stops, often at its first step in the second functional, once it is predicted to gain under 4 meV more in the first or 8 meV in the second, and that gain is counted. One that runs out of steps may have up to 50 meV left. The size correction (after Kumagai and Oba) uses a static permittivity of 14.8 to 15.3 by axis. Across a direct gap of only 0.45 eV that permittivity may be too large, and so the correction too small.", "VASP then ran HSE06 on three of the defect's structures and on the perfect cell, with the atoms held. Those are the states that were stable in r²SCAN or might become so, and the hybrid hasn't tested any other charge. The valence-band top is the perfect cell's highest level, moved by r²SCAN's step from its k-point to the true top, and the gap of 0.7 eV is HSE06's by our DFT code. These values leave out spin–orbit coupling, which narrows the ground state's gap by 0.23 eV.", "A carrier is widely spread in the hybrid. In so small a cell its exchange with itself and the size correction then make its level too deep, so that isn't settled. In our tests such acceptors came out 0.15 to 0.35 eV deeper than measured.", "As the Fermi level rises through the gap, the defect's charge goes from 0 to −1, then −2, then −3. (0/−1) is shallow: no deeper state of its hole was found, and a hydrogen-like model with a calculated band mass of 0.36 free-electron masses binds it by roughly 0.022 eV. (−1/−2) isn't settled, and came out 0.26 eV above the valence-band top and 0.48 eV below the conduction-band bottom. (−2/−3) isn't settled, and came out 0.55 eV above the valence-band top and 0.19 eV below the conduction-band bottom. No positive state was found to be stable in the gap.", "Counting from the valence-band top, the study from r²SCAN+rVV10's energies, in the same gap, has (0/−1) shallow, about 0.022 eV from the valence-band top by a hydrogen-like model; (−1/−2) at 0.11 eV; (−2/−3) at 0.37 eV.", "At a charge of −3, its 4 nearest Sb (at first 2.64 Å away) move about 0.3 Å inwards. At a charge of −2, with one unpaired electron, its 4 nearest Sb (at first 2.64 Å away) move about 0.3 Å inwards. At a charge of −1, its 4 nearest Sb (at first 2.64 Å away) move about 0.35 Å inwards.", "At a charge of −1 and −2 a carrier has a wide orbital, which in so small a cell gains up to 0.10 eV too much by exchange with itself, so it may be bound that much less.", "At a charge of −1 or above, the vacancy's holes can bond the anions around it in many ways. So further starting structures brought those anions together, or moved one towards the empty site. The most promising new structures, if any, were also relaxed in r²SCAN+rVV10, and count where it finds them clearly lower. A still lower one isn't ruled out. That near the conduction-band bottom, and at so high a charge, (−2/−3) may not lie in the gap at all, given the error of the correction for the cell's size.", "The remaining notes are on the crystal's structure and ground state.", "The crystal lies 12 meV per atom above another structure of this formula, one from the Materials Project in space group F-43m.", "In r²SCAN+rVV10, a gap as narrow as this crystal's is often half the real one, or less."], "on_the_method": {"known_error": "This sort of defect wasn't checked systematically, but donors' levels deeper than 0.1 eV were 0.3 eV from measured ones on average, and anion vacancies' 0.5 eV."}}, "run_times": {"this_property": ["Our DFT code, r²SCAN single point, 2 runs (4 atoms): 6 s (108 k-points) and 9 s (486 k-points) on 4 vCPUs.", "Our DFT code, r²SCAN single point with band energies, 2 runs (4 atoms, 245 k-points): 7 s (bands at 15 k-points) and 12 s (bands at 112 k-points) on 4 vCPUs (Intel Xeon).", "Our DFT code, HSE06 single point with band energies (4 atoms, 196 k-points, bands at 2 k-points): 27 s on 16 vCPUs (AMD EPYC).", "Our DFT code, r²SCAN single point with band energies (4 atoms, 196 k-points, bands at 4 k-points): 6 s on 4 vCPUs (AMD EPYC).", "Our DFT code, r²SCAN DFPT Γ-point phonons, permittivity and Born charges with their ground state (4 atoms, 486 k-points, 1,568-point k-mesh for the density and further k-points of its own for the field's response): 68 s on 16 vCPUs (AMD EPYC).", "pydefect, finite-size charge corrections, 31 runs: 2 to 3 s each on 4 vCPUs, summing to 78 s.", "Its runs, timed or not, include those on the perfect crystal, and the semilocal search for the defect's structures."]}}